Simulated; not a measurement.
{"material": "amorphous Hf₂Pr₂O₇ on GaN", "family": "amorphous insulators on GaN and silicon carbide", "design": {"channel": "GaN", "host": "Pr", "guest": "Hf", "share": 0.5, "nitrogen": 0}, "what": "one periodic stack of amorphous Hf₂Pr₂O₇ and GaN(0001), with two interfaces", "formula": "Ga120Hf18Pr18H18N120O72", "method": "Quenched from the melt with the learned potential PET-MAD, and partly relaxed in r²SCAN (our DFT code) with the channel's inner planes held. The barriers use this stack's line-up, HSE06 edges for the channel, and dielectric-dependent PBE0 edges for the vibrating glass. The channel is two mirrored halves, whose backs are capped with hydrogen and face each other across a gap.", "check_against_measurements": {"summary": "Barriers for holes were compared with 18 photoemission values from three groups, mostly of simple oxides on GaN. A change of insulator within one group's values was 0.63 eV off, against 1.03 eV for predicting no change, but among the metal oxides alone it was hardly better than predicting no change. Barriers for electrons failed the same check (1.6 eV off, no better than no change), and oxynitrides, the interface's own dipole and the other properties are unchecked.", "properties": {"barrier for holes": {"bar": "missed, with an error in a change of 0.63 eV, where 0.5 was allowed and predicting no change gives 1.03", "least_change_taken_as_resolved": "0.65 eV"}}, "failed": {"barrier for electrons": "an error in a change of 1.63 eV, against a bar of 0.50 and 1.60 for predicting no change"}}, "known_limit": "Against 12 measured cases on GaN and SiC, ten of this method's conduction edges were within about 0.8 eV, as often high as low. MgO's was about 3 eV too low, and that of an oxide of Al and Ti 1.5 eV too high. So a change in the barrier for electrons between insulators was no better than predicting none. Where our DFT code holds a lanthanide's 4f shell in the core, it uses pslibrary's PAW files with an added f projector. That projector was set by agreement with VASP, so a repeat in VASP isn't wholly independent.", "caveats": ["The learned potential treated Pr as La. DFT has Pr with its 4f shell in the core, so the edges leave out any 4f levels.", "By our own rule, a cell is partly crystallised if its cations' strongest Bragg peak is over half a perfect crystal's. Glassy ones have 0.15 to 0.4 of it, and some lie between.", "The hybrid's gaps of these glasses can miss those of real films by about 2 eV either way. Silica's is 9.9 eV against a measured 8.9 (Afanas'ev and Stesmans, 2000), and MgO's barriers on GaN are 2.3 eV for holes and 0.1 for electrons, against a measured 1.2 and 2.8 (Supardan and colleagues, 2019)."], "against_photoemission": "This very pair wasn't compared. In the check's HfO₂ on GaN, the barrier for holes is 0.31 eV above the median of 2 series of measurements (whose values span 1.3 eV). This design may miss by another amount.", "quench_ps": 13.8, "partly_crystallised": false, "strongest_bragg_peak_of_the_cations": 0.252, "barriers_ev": {"electrons": 1.378, "holes": 0.938}, "r2scan_gap_at_one_k_point_ev": 2.421, "largest_force_left_ev_angstrom": 0.507, "structure_from_learned_potential": {"lattice_angstrom": [[9.567, 5.524, 0.0], [-9.567, 5.524, 0.0], [0.0, 0.0, 45.779]], "sites_fractional": [["Ga", 0.9975, 0.502, 0.6107], ["Ga", 0.1724, 0.8374, 0.6115], ["Ga", 0.9981, 0.0046, 0.6104], ["Ga", 0.1672, 0.336, 0.6031], ["Ga", 0.3314, 0.6638, 0.6143], ["Ga", 0.3386, 0.165, 0.6153], ["Ga", 0.5021, 0.4993, 0.6158], ["Ga", 0.6665, 0.8316, 0.6157], ["Ga", 0.5035, 0.9958, 0.6132], ["Ga", 0.6672, 0.3308, 0.6139], ["Ga", 0.8365, 0.6738, 0.6105], ["Ga", 0.8294, 0.1607, 0.6099], ["N", 0.1672, 0.6674, 0.5989], ["N", 0.3382, 0.0022, 0.5989], ["N", 0.1718, 0.1695, 0.5989], ["N", 0.337, 0.5009, 0.5987], ["N", 0.499, 0.8265, 0.5993], ["N", 0.5008, 0.3327, 0.6004], ["N", 0.6646, 0.6659, 0.5994], ["N", 0.8287, 0.9945, 0.5976], ["N", 0.6655, 0.1661, 0.598], ["N", 0.8303, 0.5017, 0.5984], ["N", 0.0063, 0.8402, 0.5979], ["N", 0.9984, 0.3333, 0.5975], ["Ga", 0.1677, 0.6673, 0.5561], ["Ga", 0.3348, 0.0009, 0.5564], ["Ga", 0.1682, 0.1649, 0.5552], ["Ga", 0.3373, 0.5033, 0.5554], ["Ga", 0.5007, 0.8327, 0.5568], ["Ga", 0.5002, 0.3335, 0.5573], ["Ga", 0.6657, 0.667, 0.5568], ["Ga", 0.8314, 0.9979, 0.5555], ["Ga", 0.6652, 0.1665, 0.5559], ["Ga", 0.8316, 0.4997, 0.5559], ["Ga", 0.001, 0.8337, 0.5555], ["Ga", 0.9978, 0.3332, 0.5544], ["N", 0.0, 0.5, 0.5422], ["N", 0.1667, 0.8333, 0.5422], ["N", 0.0, 0.0, 0.5422], ["N", 0.1667, 0.3333, 0.5422], ["N", 0.3333, 0.6667, 0.5422], ["N", 0.3333, 0.1667, 0.5422], ["N", 0.5, 0.5, 0.5422], ["N", 0.6667, 0.8333, 0.5422], ["N", 0.5, 0.0, 0.5422], ["N", 0.6667, 0.3333, 0.5422], ["N", 0.8333, 0.6667, 0.5422], ["N", 0.8333, 0.1667, 0.5422], ["Ga", 0.0, 0.5, 0.4994], ["Ga", 0.1667, 0.8333, 0.4994], ["Ga", 0.0, 0.0, 0.4994], ["Ga", 0.1667, 0.3333, 0.4994], ["Ga", 0.3333, 0.6667, 0.4994], ["Ga", 0.3333, 0.1667, 0.4994], ["Ga", 0.5, 0.5, 0.4994], ["Ga", 0.6667, 0.8333, 0.4994], ["Ga", 0.5, 0.0, 0.4994], ["Ga", 0.6667, 0.3333, 0.4994], ["Ga", 0.8333, 0.6667, 0.4994], ["Ga", 0.8333, 0.1667, 0.4994], ["N", 0.1667, 0.6667, 0.4854], ["N", 0.3333, 1.0, 0.4854], ["N", 0.1667, 0.1667, 0.4854], ["N", 0.3333, 0.5, 0.4854], ["N", 0.5, 0.8333, 0.4854], ["N", 0.5, 0.3333, 0.4854], ["N", 0.6667, 0.6667, 0.4854], ["N", 0.8333, 1.0, 0.4854], ["N", 0.6667, 0.1667, 0.4854], ["N", 0.8333, 0.5, 0.4854], ["N", 0.0, 0.8333, 0.4854], ["N", 1.0, 0.3333, 0.4854], ["Ga", 0.1667, 0.6667, 0.4427], ["Ga", 0.3333, 1.0, 0.4427], ["Ga", 0.1667, 0.1667, 0.4427], ["Ga", 0.3333, 0.5, 0.4427], ["Ga", 0.5, 0.8333, 0.4427], ["Ga", 0.5, 0.3333, 0.4427], ["Ga", 0.6667, 0.6667, 0.4427], ["Ga", 0.8333, 1.0, 0.4427], ["Ga", 0.6667, 0.1667, 0.4427], ["Ga", 0.8333, 0.5, 0.4427], ["Ga", 0.0, 0.8333, 0.4427], ["Ga", 1.0, 0.3333, 0.4427], ["N", 0.0, 0.5, 0.4287], ["N", 0.1667, 0.8333, 0.4287], ["N", 0.0, 0.0, 0.4287], ["N", 0.1667, 0.3333, 0.4287], ["N", 0.3333, 0.6667, 0.4287], ["N", 0.3333, 0.1667, 0.4287], ["N", 0.5, 0.5, 0.4287], ["N", 0.6667, 0.8333, 0.4287], ["N", 0.5, 0.0, 0.4287], ["N", 0.6667, 0.3333, 0.4287], ["N", 0.8333, 0.6667, 0.4287], ["N", 0.8333, 0.1667, 0.4287], ["Ga", 0.0, 0.5, 0.386], ["Ga", 0.1667, 0.8333, 0.386], ["Ga", 0.0, 0.0, 0.386], ["Ga", 0.1667, 0.3333, 0.386], ["Ga", 0.3333, 0.6667, 0.386], ["Ga", 0.3333, 0.1667, 0.386], ["Ga", 0.5, 0.5, 0.386], ["Ga", 0.6667, 0.8333, 0.386], ["Ga", 0.5, 0.0, 0.386], ["Ga", 0.6667, 0.3333, 0.386], ["Ga", 0.8333, 0.6667, 0.386], ["Ga", 0.8333, 0.1667, 0.386], ["N", 0.1667, 0.6667, 0.372], ["N", 0.3333, 1.0, 0.372], ["N", 0.1667, 0.1667, 0.372], ["N", 0.3333, 0.5, 0.372], ["N", 0.5, 0.8333, 0.372], ["N", 0.5, 0.3333, 0.372], ["N", 0.6667, 0.6667, 0.372], ["N", 0.8333, 1.0, 0.372], ["N", 0.6667, 0.1667, 0.372], ["N", 0.8333, 0.5, 0.372], ["N", 0.0, 0.8333, 0.372], ["N", 1.0, 0.3333, 0.372], ["H", 0.3333, 1.0, 0.3497], ["H", 0.1667, 0.1667, 0.3497], ["H", 0.3333, 0.5, 0.3497], ["H", 0.5, 0.8333, 0.3497], ["H", 0.6667, 0.6667, 0.3497], ["H", 0.6667, 0.1667, 0.3497], ["H", 0.8333, 0.5, 0.3497], ["H", 0.0, 0.8333, 0.3497], ["H", 1.0, 0.3333, 0.3497], ["Ga", 0.996, 0.5019, 0.9996], ["Ga", 0.1628, 0.8339, 0.9996], ["Ga", 0.9988, 0.9994, 0.9994], ["Ga", 0.1703, 0.3342, 0.0035], ["Ga", 0.3284, 0.663, 0.9998], ["Ga", 0.3323, 0.165, 0.9998], ["Ga", 0.5051, 0.5001, 0.0015], ["Ga", 0.6638, 0.8334, 0.0002], ["Ga", 0.4966, 0.9947, 1.0], ["Ga", 0.6631, 0.3218, 0.0002], ["Ga", 0.8317, 0.6693, 0.0008], ["Ga", 0.8381, 0.1673, 0.0022], ["N", 0.1623, 0.6672, 0.0137], ["N", 0.3322, 0.9991, 0.0134], ["N", 0.1652, 0.1639, 0.0143], ["N", 0.3373, 0.502, 0.0146], ["N", 0.4956, 0.8292, 0.014], ["N", 0.4989, 0.3287, 0.0143], ["N", 0.6659, 0.6686, 0.0148], ["N", 0.8341, 0.9987, 0.0143], ["N", 0.6657, 0.1573, 0.0146], ["N", 0.8279, 0.4978, 0.0133], ["N", 0.9996, 0.8342, 0.0142], ["N", 0.0029, 0.3379, 0.0146], ["Ga", 0.166, 0.6669, 0.0565], ["Ga", 0.3333, 0.9999, 0.0565], ["Ga", 0.1663, 0.1654, 0.057], ["Ga", 0.3346, 0.5013, 0.0572], ["Ga", 0.4997, 0.8329, 0.0566], ["Ga", 0.4999, 0.3324, 0.0568], ["Ga", 0.6668, 0.6673, 0.0571], ["Ga", 0.8337, 0.9994, 0.0568], ["Ga", 0.6662, 0.1652, 0.0571], ["Ga", 0.8326, 0.4997, 0.0563], ["Ga", 0.0003, 0.8336, 0.0567], ["Ga", 0.0003, 0.3345, 0.0572], ["N", 0.0, 0.5, 0.0707], ["N", 0.1667, 0.8333, 0.0707], ["N", 0.0, 0.0, 0.0707], ["N", 0.1667, 0.3333, 0.0707], ["N", 0.3333, 0.6667, 0.0707], ["N", 0.3333, 0.1667, 0.0707], ["N", 0.5, 0.5, 0.0707], ["N", 0.6667, 0.8333, 0.0707], ["N", 0.5, 0.0, 0.0707], ["N", 0.6667, 0.3333, 0.0707], ["N", 0.8333, 0.6667, 0.0707], ["N", 0.8333, 0.1667, 0.0707], ["Ga", 0.0, 0.5, 0.1135], ["Ga", 0.1667, 0.8333, 0.1135], ["Ga", 0.0, 0.0, 0.1135], ["Ga", 0.1667, 0.3333, 0.1135], ["Ga", 0.3333, 0.6667, 0.1135], ["Ga", 0.3333, 0.1667, 0.1135], ["Ga", 0.5, 0.5, 0.1135], ["Ga", 0.6667, 0.8333, 0.1135], ["Ga", 0.5, 0.0, 0.1135], ["Ga", 0.6667, 0.3333, 0.1135], ["Ga", 0.8333, 0.6667, 0.1135], ["Ga", 0.8333, 0.1667, 0.1135], ["N", 0.1667, 0.6667, 0.1274], ["N", 0.3333, 1.0, 0.1274], ["N", 0.1667, 0.1667, 0.1274], ["N", 0.3333, 0.5, 0.1274], ["N", 0.5, 0.8333, 0.1274], ["N", 0.5, 0.3333, 0.1274], ["N", 0.6667, 0.6667, 0.1274], ["N", 0.8333, 1.0, 0.1274], ["N", 0.6667, 0.1667, 0.1274], ["N", 0.8333, 0.5, 0.1274], ["N", 0.0, 0.8333, 0.1274], ["N", 1.0, 0.3333, 0.1274], ["Ga", 0.1667, 0.6667, 0.1702], ["Ga", 0.3333, 1.0, 0.1702], ["Ga", 0.1667, 0.1667, 0.1702], ["Ga", 0.3333, 0.5, 0.1702], ["Ga", 0.5, 0.8333, 0.1702], ["Ga", 0.5, 0.3333, 0.1702], ["Ga", 0.6667, 0.6667, 0.1702], ["Ga", 0.8333, 1.0, 0.1702], ["Ga", 0.6667, 0.1667, 0.1702], ["Ga", 0.8333, 0.5, 0.1702], ["Ga", 0.0, 0.8333, 0.1702], ["Ga", 1.0, 0.3333, 0.1702], ["N", 0.0, 0.5, 0.1842], ["N", 0.1667, 0.8333, 0.1842], ["N", 0.0, 0.0, 0.1842], ["N", 0.1667, 0.3333, 0.1842], ["N", 0.3333, 0.6667, 0.1842], ["N", 0.3333, 0.1667, 0.1842], ["N", 0.5, 0.5, 0.1842], ["N", 0.6667, 0.8333, 0.1842], ["N", 0.5, 0.0, 0.1842], ["N", 0.6667, 0.3333, 0.1842], ["N", 0.8333, 0.6667, 0.1842], ["N", 0.8333, 0.1667, 0.1842], ["Ga", 0.0, 0.5, 0.2269], ["Ga", 0.1667, 0.8333, 0.2269], ["Ga", 0.0, 0.0, 0.2269], ["Ga", 0.1667, 0.3333, 0.2269], ["Ga", 0.3333, 0.6667, 0.2269], ["Ga", 0.3333, 0.1667, 0.2269], ["Ga", 0.5, 0.5, 0.2269], ["Ga", 0.6667, 0.8333, 0.2269], ["Ga", 0.5, 0.0, 0.2269], ["Ga", 0.6667, 0.3333, 0.2269], ["Ga", 0.8333, 0.6667, 0.2269], ["Ga", 0.8333, 0.1667, 0.2269], ["N", 0.1667, 0.6667, 0.2409], ["N", 0.3333, 1.0, 0.2409], ["N", 0.1667, 0.1667, 0.2409], ["N", 0.3333, 0.5, 0.2409], ["N", 0.5, 0.8333, 0.2409], ["N", 0.5, 0.3333, 0.2409], ["N", 0.6667, 0.6667, 0.2409], ["N", 0.8333, 1.0, 0.2409], ["N", 0.6667, 0.1667, 0.2409], ["N", 0.8333, 0.5, 0.2409], ["N", 0.0, 0.8333, 0.2409], ["N", 1.0, 0.3333, 0.2409], ["H", 0.3333, 1.0, 0.2632], ["H", 0.1667, 0.1667, 0.2632], ["H", 0.3333, 0.5, 0.2632], ["H", 0.5, 0.8333, 0.2632], ["H", 0.6667, 0.6667, 0.2632], ["H", 0.6667, 0.1667, 0.2632], ["H", 0.8333, 0.5, 0.2632], ["H", 0.0, 0.8333, 0.2632], ["H", 1.0, 0.3333, 0.2632], ["O", 0.6579, 0.2809, 0.9617], ["O", 0.4728, 0.8063, 0.8433], ["O", 0.492, 0.9135, 0.7684], ["Hf", 0.6174, 0.824, 0.7627], ["Pr", 0.4913, 0.6878, 0.6861], ["Pr", 0.1403, 0.6489, 0.683], ["O", 0.1365, 0.5979, 0.7315], ["O", 0.8349, 0.8865, 0.7618], ["Hf", 0.3025, 0.3454, 0.8753], ["Hf", 0.9043, 0.7247, 0.8766], ["Pr", 0.8157, 0.0144, 0.6897], ["O", 0.3006, 0.3595, 0.7201], ["O", 0.2855, 0.9629, 0.9044], ["O", 0.1908, 0.6453, 0.8461], ["O", 0.5017, 0.5018, 0.6559], ["O", 0.7268, 0.6767, 0.9051], ["O", 0.3335, 0.4801, 0.9087], ["O", 0.3283, 0.1539, 0.6558], ["O", 0.6401, 0.8655, 0.72], ["Pr", 0.3262, 0.5906, 0.8146], ["Hf", 0.8228, 0.8348, 0.8078], ["O", 0.9513, 0.2766, 0.904], ["O", 0.4066, 0.65, 0.7571], ["Hf", 0.7344, 0.2849, 0.7391], ["Hf", 0.4469, 0.0767, 0.7779], ["Hf", 0.8512, 0.3135, 0.6738], ["O", 0.6749, 0.8325, 0.6563], ["O", 0.6767, 0.8566, 0.9604], ["O", 0.1335, 0.2769, 0.8504], ["O", 0.8755, 0.1868, 0.9618], ["O", 0.4748, 0.9673, 0.9586], ["O", 0.3925, 0.9858, 0.8207], ["Pr", 0.5348, 0.7045, 0.8855], ["Pr", 0.7216, 0.4738, 0.934], ["Hf", 0.1637, 0.0138, 0.9305], ["O", 0.8337, 0.1557, 0.6493], ["O", 0.0265, 0.3083, 0.6924], ["O", 0.431, 0.2509, 0.7876], ["Pr", 0.7203, 0.5369, 0.6822], ["Hf", 0.8149, 0.837, 0.9365], ["O", 0.3083, 0.1653, 0.959], ["O", 0.9974, 0.9855, 0.9583], ["O", 0.9872, 0.9021, 0.9043], ["O", 0.6044, 0.5898, 0.7155], ["O", 0.8872, 0.2557, 0.7548], ["Pr", 0.4551, 0.0598, 0.6876], ["O", 0.7473, 0.941, 0.9056], ["O", 0.5163, 0.4846, 0.9614], ["O", 0.3518, 0.762, 0.8989], ["Pr", 0.688, 0.4246, 0.808], ["O", 0.9822, 0.4857, 0.9589], ["O", 0.7045, 0.4324, 0.7586], ["O", 0.9534, 0.7568, 0.7954], ["O", 0.8511, 0.5865, 0.8429], ["Pr", 0.9393, 0.0687, 0.8746], ["O", 0.8339, 0.4277, 0.7074], ["Hf", 0.3001, 0.7686, 0.7507], ["O", 0.8603, 0.7168, 0.65], ["O", 0.187, 0.6758, 0.7886], ["O", 0.6993, 0.9406, 0.8029], ["Pr", 0.1239, 0.394, 0.7413], ["Pr", 0.8712, 0.3858, 0.8694], ["O", 0.3465, 0.2068, 0.8554], ["O", 0.2559, 0.9312, 0.7587], ["Hf", 0.028, 0.3519, 0.9426], ["O", 0.9319, 0.4414, 0.8146], ["O", 0.9105, 0.573, 0.8992], ["O", 0.0678, 0.0153, 0.7044], ["Pr", 0.4899, 0.456, 0.7529], ["Pr", 0.6811, 0.0932, 0.9311], ["O", 0.4715, 0.3376, 0.9054], ["O", 0.8069, 0.8167, 0.8519], ["O", 0.1748, 0.8481, 0.6529], ["O", 0.9793, 0.0366, 0.815], ["Hf", 0.5021, 0.2, 0.8792], ["O", 0.1025, 0.8146, 0.854], ["O", 0.6262, 0.6675, 0.7897], ["O", 0.5232, 0.1645, 0.7375], ["O", 0.3476, 0.8255, 0.7076], ["O", 0.509, 0.9749, 0.652], ["O", 0.6509, 0.1719, 0.795], ["O", 0.9758, 0.489, 0.6503], ["Hf", 0.5912, 0.0122, 0.8301], ["O", 0.3008, 0.6626, 0.9603], ["O", 0.682, 0.3251, 0.6543], ["O", 0.3018, 0.6243, 0.6535], ["Hf", 0.3519, 0.3546, 0.9389], ["O", 0.0049, 0.0291, 0.6505], ["Pr", 0.2188, 0.1743, 0.8128], ["Hf", 0.0279, 0.8774, 0.6702], ["Hf", 0.0451, 0.6585, 0.8193], ["O", 0.1859, 0.1885, 0.909], ["O", 0.6825, 0.2714, 0.9032], ["Hf", 0.3119, 0.817, 0.9382], ["O", 0.9706, 0.7323, 0.702], ["O", 0.4272, 0.5166, 0.8512], ["O", 0.6364, 0.2947, 0.8484], ["O", 0.1909, 0.3504, 0.7887], ["O", 0.1694, 0.8552, 0.958], ["O", 0.8243, 0.6879, 0.961], ["O", 0.7894, 0.1366, 0.8479], ["Hf", 0.306, 0.8476, 0.8642], ["Pr", 0.9094, 0.2118, 0.8027], ["O", 0.7122, 0.1566, 0.7019], ["Pr", 0.009, 0.847, 0.7458], ["Pr", 0.2083, 0.2491, 0.6782], ["O", 0.5107, 0.0228, 0.8723], ["O", 0.1862, 0.345, 0.9623]]}, "structure_after_r2scan": {"lattice_angstrom": [[9.567, 5.524, 0.0], [-9.567, 5.524, 0.0], [0.0, 0.0, 45.779]], "sites_fractional": [["Ga", 0.9966, 0.5013, 0.6116], ["Ga", 0.1691, 0.8383, 0.6115], ["Ga", 0.9971, 0.0046, 0.6109], ["Ga", 0.1675, 0.3363, 0.6043], ["Ga", 0.332, 0.666, 0.614], ["Ga", 0.3369, 0.1664, 0.6167], ["Ga", 0.5039, 0.5003, 0.616], ["Ga", 0.6658, 0.8315, 0.6162], ["Ga", 0.5005, 0.9945, 0.6147], ["Ga", 0.6661, 0.3298, 0.6154], ["Ga", 0.8335, 0.6713, 0.6105], ["Ga", 0.8282, 0.1603, 0.6113], ["N", 0.1657, 0.668, 0.5991], ["N", 0.3365, 0.0033, 0.5995], ["N", 0.1709, 0.1691, 0.5992], ["N", 0.3372, 0.5015, 0.5991], ["N", 0.4997, 0.8284, 0.5995], ["N", 0.5005, 0.3324, 0.6008], ["N", 0.6643, 0.6671, 0.5991], ["N", 0.8282, 0.9956, 0.598], ["N", 0.6639, 0.1653, 0.5989], ["N", 0.8292, 0.4998, 0.5989], ["N", 0.0026, 0.8389, 0.5978], ["N", 0.9978, 0.333, 0.5982], ["Ga", 0.1672, 0.6674, 0.5564], ["Ga", 0.335, 0.0014, 0.5569], ["Ga", 0.1682, 0.165, 0.5556], ["Ga", 0.3372, 0.5031, 0.5558], ["Ga", 0.501, 0.8333, 0.5571], ["Ga", 0.5003, 0.3333, 0.5577], ["Ga", 0.6655, 0.6674, 0.5568], ["Ga", 0.8312, 0.9981, 0.556], ["Ga", 0.6648, 0.1664, 0.5567], ["Ga", 0.8313, 0.4992, 0.5563], ["Ga", 0.0004, 0.8337, 0.5556], ["Ga", 0.9977, 0.3331, 0.5551], ["N", 0.0, 0.5, 0.5422], ["N", 0.1667, 0.8333, 0.5422], ["N", 0.0, 0.0, 0.5422], ["N", 0.1667, 0.3333, 0.5422], ["N", 0.3333, 0.6667, 0.5422], ["N", 0.3333, 0.1667, 0.5422], ["N", 0.5, 0.5, 0.5422], ["N", 0.6667, 0.8333, 0.5422], ["N", 0.5, 0.0, 0.5422], ["N", 0.6667, 0.3333, 0.5422], ["N", 0.8333, 0.6667, 0.5422], ["N", 0.8333, 0.1667, 0.5422], ["Ga", 0.0, 0.5, 0.4994], ["Ga", 0.1667, 0.8333, 0.4994], ["Ga", 0.0, 0.0, 0.4994], ["Ga", 0.1667, 0.3333, 0.4994], ["Ga", 0.3333, 0.6667, 0.4994], ["Ga", 0.3333, 0.1667, 0.4994], ["Ga", 0.5, 0.5, 0.4994], ["Ga", 0.6667, 0.8333, 0.4994], ["Ga", 0.5, 0.0, 0.4994], ["Ga", 0.6667, 0.3333, 0.4994], ["Ga", 0.8333, 0.6667, 0.4994], ["Ga", 0.8333, 0.1667, 0.4994], ["N", 0.1667, 0.6667, 0.4854], ["N", 0.3333, 1.0, 0.4854], ["N", 0.1667, 0.1667, 0.4854], ["N", 0.3333, 0.5, 0.4854], ["N", 0.5, 0.8333, 0.4854], ["N", 0.5, 0.3333, 0.4854], ["N", 0.6667, 0.6667, 0.4854], ["N", 0.8333, 1.0, 0.4854], ["N", 0.6667, 0.1667, 0.4854], ["N", 0.8333, 0.5, 0.4854], ["N", 0.0, 0.8333, 0.4854], ["N", 1.0, 0.3333, 0.4854], ["Ga", 0.1667, 0.6667, 0.4427], ["Ga", 0.3333, 1.0, 0.4427], ["Ga", 0.1667, 0.1667, 0.4427], ["Ga", 0.3333, 0.5, 0.4427], ["Ga", 0.5, 0.8333, 0.4427], ["Ga", 0.5, 0.3333, 0.4427], ["Ga", 0.6667, 0.6667, 0.4427], ["Ga", 0.8333, 1.0, 0.4427], ["Ga", 0.6667, 0.1667, 0.4427], ["Ga", 0.8333, 0.5, 0.4427], ["Ga", 0.0, 0.8333, 0.4427], ["Ga", 1.0, 0.3333, 0.4427], ["N", 0.0, 0.5, 0.4287], ["N", 0.1667, 0.8333, 0.4287], ["N", 0.0, 0.0, 0.4287], ["N", 0.1667, 0.3333, 0.4287], ["N", 0.3333, 0.6667, 0.4287], ["N", 0.3333, 0.1667, 0.4287], ["N", 0.5, 0.5, 0.4287], ["N", 0.6667, 0.8333, 0.4287], ["N", 0.5, 0.0, 0.4287], ["N", 0.6667, 0.3333, 0.4287], ["N", 0.8333, 0.6667, 0.4287], ["N", 0.8333, 0.1667, 0.4287], ["Ga", 0.0, 0.5, 0.386], ["Ga", 0.1667, 0.8333, 0.386], ["Ga", 0.0, 0.0, 0.386], ["Ga", 0.1667, 0.3333, 0.386], ["Ga", 0.3333, 0.6667, 0.386], ["Ga", 0.3333, 0.1667, 0.386], ["Ga", 0.5, 0.5, 0.386], ["Ga", 0.6667, 0.8333, 0.386], ["Ga", 0.5, 0.0, 0.386], ["Ga", 0.6667, 0.3333, 0.386], ["Ga", 0.8333, 0.6667, 0.386], ["Ga", 0.8333, 0.1667, 0.386], ["N", 0.1667, 0.6667, 0.372], ["N", 0.3333, 1.0, 0.372], ["N", 0.1667, 0.1667, 0.372], ["N", 0.3333, 0.5, 0.372], ["N", 0.5, 0.8333, 0.372], ["N", 0.5, 0.3333, 0.372], ["N", 0.6667, 0.6667, 0.372], ["N", 0.8333, 1.0, 0.372], ["N", 0.6667, 0.1667, 0.372], ["N", 0.8333, 0.5, 0.372], ["N", 0.0, 0.8333, 0.372], ["N", 1.0, 0.3333, 0.372], ["H", 0.3333, 1.0, 0.3497], ["H", 0.1667, 0.1667, 0.3497], ["H", 0.3333, 0.5, 0.3497], ["H", 0.5, 0.8333, 0.3497], ["H", 0.6667, 0.6667, 0.3497], ["H", 0.6667, 0.1667, 0.3497], ["H", 0.8333, 0.5, 0.3497], ["H", 0.0, 0.8333, 0.3497], ["H", 1.0, 0.3333, 0.3497], ["Ga", 0.998, 0.5027, 0.9993], ["Ga", 0.1648, 0.8349, 0.9984], ["Ga", 0.9997, 0.9998, 0.9989], ["Ga", 0.1709, 0.3355, 0.0033], ["Ga", 0.3312, 0.6659, 0.9993], ["Ga", 0.3334, 0.1668, 0.9995], ["Ga", 0.5066, 0.5014, 0.0013], ["Ga", 0.6658, 0.8341, 1.0], ["Ga", 0.4988, 0.9963, 0.9989], ["Ga", 0.6657, 0.3241, 0.9997], ["Ga", 0.833, 0.6691, 0.9999], ["Ga", 0.8391, 0.1681, 0.002], ["N", 0.1645, 0.6689, 0.0133], ["N", 0.3338, 0.0001, 0.0128], ["N", 0.1659, 0.1649, 0.0141], ["N", 0.3386, 0.5037, 0.0143], ["N", 0.498, 0.8314, 0.0138], ["N", 0.5004, 0.3299, 0.0142], ["N", 0.668, 0.6694, 0.0147], ["N", 0.8359, 0.9998, 0.0143], ["N", 0.6667, 0.1583, 0.0144], ["N", 0.8304, 0.4993, 0.0134], ["N", 0.0015, 0.8347, 0.0136], ["N", 0.0038, 0.3385, 0.0148], ["Ga", 0.1662, 0.6672, 0.0561], ["Ga", 0.3335, 0.9999, 0.056], ["Ga", 0.1662, 0.1655, 0.0567], ["Ga", 0.3348, 0.5017, 0.0569], ["Ga", 0.4999, 0.8333, 0.0563], ["Ga", 0.5, 0.3325, 0.0566], ["Ga", 0.6671, 0.6674, 0.0568], ["Ga", 0.8339, 0.9997, 0.0566], ["Ga", 0.6661, 0.1651, 0.0567], ["Ga", 0.8329, 0.5001, 0.0561], ["Ga", 0.0005, 0.8335, 0.0563], ["Ga", 0.0003, 0.3346, 0.0571], ["N", 0.0, 0.5, 0.0707], ["N", 0.1667, 0.8333, 0.0707], ["N", 0.0, 0.0, 0.0707], ["N", 0.1667, 0.3333, 0.0707], ["N", 0.3333, 0.6667, 0.0707], ["N", 0.3333, 0.1667, 0.0707], ["N", 0.5, 0.5, 0.0707], ["N", 0.6667, 0.8333, 0.0707], ["N", 0.5, 0.0, 0.0707], ["N", 0.6667, 0.3333, 0.0707], ["N", 0.8333, 0.6667, 0.0707], ["N", 0.8333, 0.1667, 0.0707], ["Ga", 0.0, 0.5, 0.1135], ["Ga", 0.1667, 0.8333, 0.1135], ["Ga", 0.0, 0.0, 0.1135], ["Ga", 0.1667, 0.3333, 0.1135], ["Ga", 0.3333, 0.6667, 0.1135], ["Ga", 0.3333, 0.1667, 0.1135], ["Ga", 0.5, 0.5, 0.1135], ["Ga", 0.6667, 0.8333, 0.1135], ["Ga", 0.5, 0.0, 0.1135], ["Ga", 0.6667, 0.3333, 0.1135], ["Ga", 0.8333, 0.6667, 0.1135], ["Ga", 0.8333, 0.1667, 0.1135], ["N", 0.1667, 0.6667, 0.1274], ["N", 0.3333, 1.0, 0.1274], ["N", 0.1667, 0.1667, 0.1274], ["N", 0.3333, 0.5, 0.1274], ["N", 0.5, 0.8333, 0.1274], ["N", 0.5, 0.3333, 0.1274], ["N", 0.6667, 0.6667, 0.1274], ["N", 0.8333, 1.0, 0.1274], ["N", 0.6667, 0.1667, 0.1274], ["N", 0.8333, 0.5, 0.1274], ["N", 0.0, 0.8333, 0.1274], ["N", 1.0, 0.3333, 0.1274], ["Ga", 0.1667, 0.6667, 0.1702], ["Ga", 0.3333, 1.0, 0.1702], ["Ga", 0.1667, 0.1667, 0.1702], ["Ga", 0.3333, 0.5, 0.1702], ["Ga", 0.5, 0.8333, 0.1702], ["Ga", 0.5, 0.3333, 0.1702], ["Ga", 0.6667, 0.6667, 0.1702], ["Ga", 0.8333, 1.0, 0.1702], ["Ga", 0.6667, 0.1667, 0.1702], ["Ga", 0.8333, 0.5, 0.1702], ["Ga", 0.0, 0.8333, 0.1702], ["Ga", 1.0, 0.3333, 0.1702], ["N", 0.0, 0.5, 0.1842], ["N", 0.1667, 0.8333, 0.1842], ["N", 0.0, 0.0, 0.1842], ["N", 0.1667, 0.3333, 0.1842], ["N", 0.3333, 0.6667, 0.1842], ["N", 0.3333, 0.1667, 0.1842], ["N", 0.5, 0.5, 0.1842], ["N", 0.6667, 0.8333, 0.1842], ["N", 0.5, 0.0, 0.1842], ["N", 0.6667, 0.3333, 0.1842], ["N", 0.8333, 0.6667, 0.1842], ["N", 0.8333, 0.1667, 0.1842], ["Ga", 0.0, 0.5, 0.2269], ["Ga", 0.1667, 0.8333, 0.2269], ["Ga", 0.0, 0.0, 0.2269], ["Ga", 0.1667, 0.3333, 0.2269], ["Ga", 0.3333, 0.6667, 0.2269], ["Ga", 0.3333, 0.1667, 0.2269], ["Ga", 0.5, 0.5, 0.2269], ["Ga", 0.6667, 0.8333, 0.2269], ["Ga", 0.5, 0.0, 0.2269], ["Ga", 0.6667, 0.3333, 0.2269], ["Ga", 0.8333, 0.6667, 0.2269], ["Ga", 0.8333, 0.1667, 0.2269], ["N", 0.1667, 0.6667, 0.2409], ["N", 0.3333, 1.0, 0.2409], ["N", 0.1667, 0.1667, 0.2409], ["N", 0.3333, 0.5, 0.2409], ["N", 0.5, 0.8333, 0.2409], ["N", 0.5, 0.3333, 0.2409], ["N", 0.6667, 0.6667, 0.2409], ["N", 0.8333, 1.0, 0.2409], ["N", 0.6667, 0.1667, 0.2409], ["N", 0.8333, 0.5, 0.2409], ["N", 0.0, 0.8333, 0.2409], ["N", 1.0, 0.3333, 0.2409], ["H", 0.3333, 1.0, 0.2632], ["H", 0.1667, 0.1667, 0.2632], ["H", 0.3333, 0.5, 0.2632], ["H", 0.5, 0.8333, 0.2632], ["H", 0.6667, 0.6667, 0.2632], ["H", 0.6667, 0.1667, 0.2632], ["H", 0.8333, 0.5, 0.2632], ["H", 0.0, 0.8333, 0.2632], ["H", 1.0, 0.3333, 0.2632], ["O", 0.6668, 0.2877, 0.9615], ["O", 0.4862, 0.8132, 0.8425], ["O", 0.4815, 0.9198, 0.766], ["Hf", 0.611, 0.8286, 0.7633], ["Pr", 0.4823, 0.6687, 0.686], ["Pr", 0.1444, 0.6624, 0.6811], ["O", 0.2544, 0.6218, 0.7179], ["O", 0.8241, 0.8801, 0.7607], ["Hf", 0.31, 0.3502, 0.875], ["Hf", 0.9027, 0.72, 0.8753], ["Pr", 0.7986, 0.0064, 0.6913], ["O", 0.291, 0.3487, 0.7245], ["O", 0.3072, 0.9968, 0.9039], ["O", 0.2127, 0.6679, 0.8326], ["O", 0.5136, 0.5081, 0.6556], ["O", 0.7229, 0.6765, 0.9043], ["O", 0.3381, 0.4861, 0.9082], ["O", 0.3283, 0.1631, 0.6572], ["O", 0.6116, 0.8554, 0.7197], ["Pr", 0.359, 0.5948, 0.8134], ["Hf", 0.8176, 0.8362, 0.8075], ["O", 0.9428, 0.2722, 0.9037], ["O", 0.405, 0.6572, 0.7629], ["Hf", 0.7341, 0.2864, 0.7418], ["Hf", 0.4431, 0.0835, 0.7779], ["Hf", 0.8545, 0.313, 0.676], ["O", 0.6714, 0.8319, 0.6567], ["O", 0.6799, 0.8541, 0.9604], ["O", 0.1399, 0.2794, 0.8503], ["O", 0.878, 0.1879, 0.9619], ["O", 0.4816, 0.9718, 0.9574], ["O", 0.3991, 0.9914, 0.8219], ["Pr", 0.5383, 0.7147, 0.885], ["Pr", 0.7101, 0.4711, 0.9318], ["Hf", 0.1657, 0.0203, 0.9298], ["O", 0.8256, 0.1533, 0.6507], ["O", 0.0223, 0.3016, 0.6943], ["O", 0.4376, 0.2623, 0.7895], ["Pr", 0.7237, 0.5319, 0.6841], ["Hf", 0.816, 0.8344, 0.9357], ["O", 0.307, 0.1696, 0.959], ["O", 0.9976, 0.9846, 0.958], ["O", 0.9909, 0.8996, 0.9036], ["O", 0.5986, 0.5812, 0.7153], ["O", 0.8983, 0.2695, 0.755], ["Pr", 0.4538, 0.0764, 0.6882], ["O", 0.7485, 0.9416, 0.9057], ["O", 0.5163, 0.485, 0.9613], ["O", 0.3349, 0.756, 0.8964], ["Pr", 0.6802, 0.4066, 0.8097], ["O", 0.9908, 0.488, 0.9589], ["O", 0.7064, 0.4379, 0.7598], ["O", 0.9436, 0.7561, 0.7955], ["O", 0.8448, 0.5786, 0.8418], ["Pr", 0.945, 0.0712, 0.8745], ["O", 0.8451, 0.4305, 0.7096], ["Hf", 0.2963, 0.7775, 0.7488], ["O", 0.8499, 0.7065, 0.6501], ["O", 0.1288, 0.6523, 0.773], ["O", 0.7012, 0.9531, 0.8014], ["Pr", 0.1357, 0.4166, 0.7431], ["Pr", 0.8574, 0.3745, 0.869], ["O", 0.3512, 0.2098, 0.8549], ["O", 0.2443, 0.9492, 0.7664], ["Hf", 0.028, 0.351, 0.9418], ["O", 0.9293, 0.4345, 0.8156], ["O", 0.9014, 0.5672, 0.8986], ["O", 0.034, 0.0032, 0.7057], ["Pr", 0.4921, 0.4558, 0.7546], ["Pr", 0.6881, 0.0971, 0.9301], ["O", 0.4669, 0.3337, 0.9057], ["O", 0.809, 0.8201, 0.8516], ["O", 0.158, 0.8483, 0.6522], ["O", 0.9808, 0.0362, 0.8141], ["Hf", 0.486, 0.179, 0.881], ["O", 0.0986, 0.7971, 0.8537], ["O", 0.6149, 0.6694, 0.7917], ["O", 0.5179, 0.1765, 0.7377], ["O", 0.2784, 0.8696, 0.7119], ["O", 0.491, 0.9652, 0.6534], ["O", 0.6564, 0.1805, 0.7917], ["O", 0.974, 0.486, 0.6513], ["Hf", 0.6023, 0.0313, 0.8317], ["O", 0.3106, 0.6754, 0.9598], ["O", 0.6793, 0.3235, 0.6561], ["O", 0.3014, 0.6314, 0.6529], ["Hf", 0.3514, 0.3593, 0.9387], ["O", 0.0, 0.025, 0.6508], ["Pr", 0.22, 0.1775, 0.813], ["Hf", 0.0082, 0.8659, 0.671], ["Hf", 0.034, 0.6488, 0.815], ["O", 0.1803, 0.1926, 0.9089], ["O", 0.6716, 0.2668, 0.9029], ["Hf", 0.3164, 0.8227, 0.9366], ["O", 0.9587, 0.7232, 0.7029], ["O", 0.4416, 0.5204, 0.8516], ["O", 0.6245, 0.2498, 0.8468], ["O", 0.1966, 0.3572, 0.7892], ["O", 0.1744, 0.8589, 0.9566], ["O", 0.8238, 0.6833, 0.9601], ["O", 0.8027, 0.1413, 0.8479], ["Hf", 0.3105, 0.8437, 0.859], ["Pr", 0.9193, 0.214, 0.8022], ["O", 0.7084, 0.1578, 0.7039], ["Pr", 0.0108, 0.8462, 0.7471], ["Pr", 0.184, 0.2244, 0.6843], ["O", 0.5149, 0.0108, 0.874], ["O", 0.1868, 0.3496, 0.9624]]}, "definitions": "The barrier for holes is the channel's valence edge less the insulator's, and that for electrons is the insulator's conduction edge less the channel's. By our own rule, the glass's valence edge passes over one filled level for every 20 anions, which in oxides usually puts it 0.2 to 0.7 eV under the highest, and with nitrogen can put it further. Its conduction edge passes over up to as many empty levels that are spread over fewer than ten atoms.", "run_times": ["r²SCAN and HSE06 on the channel's crystal in our DFT code (4 atoms): 11 s on 16 vCPUs (Intel Xeon).", "melt, quench and vibrations of the glass with PET-MAD, 6 runs (99 atoms): 1,685 to 2,152 s each on 4 vCPUs (AMD EPYC).", "r²SCAN relaxation of the glass in our DFT code, 6 runs (99 atoms): 180 to 931 s each on 16 vCPUs (AMD EPYC, Intel Xeon).", "levels of the glass in our DFT code, once with HSE06 and twice with dielectric-dependent PBE0, 6 runs (99 atoms): 366 to 1,686 s each on 16 vCPUs (AMD EPYC, Intel Xeon).", "melt and quench of the insulator on the channel with PET-MAD, 10 runs (276 atoms): 1,252 to 3,711 s each on 16 vCPUs (AMD EPYC).", "r²SCAN relaxation of the stack in our DFT code, 10 runs (366 atoms): 561 to 1,647 s each on 16 vCPUs (AMD EPYC, Intel Xeon)."]}